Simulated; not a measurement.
{"formula": "Eu2Ir2GeC", "space_group": "Immm", "property": "Mössbauer parameters", "of": {"nucleus": "193Ir"}, "method": {"name": "r²SCAN", "program": "dft", "known_error": "These runs use the DFT code's usual PAW data, as the ground state did."}, "notes": ["The hyperfine field rests on the calculated magnetic order, leaves out its orbital and dipolar parts, which can be as large, and isn't given as a value. It has hardly been tested at this nucleus, and may be several times off.", "Spin–orbit coupling is left out, which can move the gradients at and beside Eu and Ir. In our tests it moved some heavy elements' by next to nothing, and Bi's in Bi₂Se₃ by over half.", "The gradients are those of the magnetic state, whose order, uneven filling of the orbitals or slight distortion can give a site a gradient or an asymmetry that the structure's symmetry forbids.", "The remaining notes are on the crystal's structure and ground state.", "r²SCAN puts Eu's filled 4f levels too high, which narrows the gap of a compound of divalent Eu or closes it, and its volume can be 5% too small. It also binds trivalent Eu too weakly, by about 0.6 eV for each Eu atom beyond its usual error, in our test against measurement.", "r²SCAN can choose the wrong magnetic order in a metal."], "values": {"sites": {"Ir": {"isomer_shift_mm_per_s": 1.24, "quadrupole_splitting_mm_per_s": -7.43, "Vzz_1e21_V_per_m2": -45.2, "asymmetry": 0.64, "Vzz_axis": "along b (towards a neighbouring C)", "contact_hyperfine_field_T": null}}}, "structure": {"cell": {"a": 4.107, "b": 6.543, "c": 9.241}, "sites": [["Eu", "4i", 0, 0, 0.3091], ["Ir", "4g", 0, 0.2147, 0], ["Ge", "2b", 0, 0.5, 0.5], ["C", "2d", 0.5, 0, 0.5]], "relaxed_in": "r²SCAN", "starting_structure": "a calculated one, made by putting other elements into a structure from the Materials Project or the Crystallography Open Database and relaxing it with the learned potential PET-OMat"}, "ground_state": {"method": "r²SCAN", "program": "dft", "energy_above_hull_meV_per_atom": 0, "magnetic_order": "ferromagnetic"}, "notes_on_the_results": {"notes": ["The parameters are for atoms at rest. Velocities are for the γ ray of 73 keV. The splitting has the sign of eQVzz, for the ground level's tabulated quadrupole moment Q of +751 mb (Stone, IAEA, INDC(NDS)-0833, 2021).", "At Ir the calculation gives a contact hyperfine field of −36.5 T, counted as positive along the crystal's net spin moment.", "By Löwdin's projections in the DFT code, Ir's d orbitals hold 7.92 electrons, and dxy + dx²−y² − (dxz + dyz)/2 − dz² is +0.44, with z along the axis of Vzz. These counts move charge from anions to cations, so they compare only between sites with like neighbours, and to about 0.03 electron. A positive imbalance makes Vzz more positive, but uneven p orbitals, which aren't counted, often outweigh it.", "The isomer shift is against Ir metal, from the density at the nucleus by a straight line that is fitted to the measured shifts of 7 sites. So few sites make the known error itself unsure, and five of them are complex ions, which we calculated in salts of our own choice."]}, "run_times": {"this_property": ["r²SCAN single point with electric field gradients (6 atoms, 3,200 k-points, spin-polarised): 70 s on 16 vCPUs (Intel Xeon).", "r²SCAN single point with electric field gradients on a coarser k-mesh as a check (6 atoms, 1,728 k-points, spin-polarised): 5.3 min on 4 vCPUs (Intel Xeon).", "r²SCAN single point (6 atoms, 768 k-points, spin-polarised): 35 s on 16 vCPUs (Intel Xeon).", "Together these used 49 vCPU-minutes."]}}